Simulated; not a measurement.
{"formula": "NbO", "space_group": "Pm-3m", "property": "lattice thermal conductivity", "of": {"temperature_K": 600}, "method": {"name": "the phonons' Boltzmann equation with three-phonon, four-phonon and isotope scattering but none by electrons, and wave-like tunnelling between branches, on forces from r²SCAN", "program": "The DFT code, phono3py 4.13 and FourPhonon 1.3, with our own scripts for the force constants", "known_error": "In our test on six metals, against the lattice's part in published calculations that have the electrons' scattering, three came within 15% and three were about 2 to 4 times too high, and four carbides and nitrides that we checked for their high values were 4 to 9 times too high."}, "notes": ["The conductivity is a mean over directions, for the perfect lattice as it is at 0 K, whether or not that survives to this temperature.", "The force constants were fitted to the forces in 78 randomly displaced supercells, without the long-range forces of Born charges, which need a gap.", "In r²SCAN the crystal has no gap, or one of under 0.1 eV. Heat that electrons carry, which is most of a good metal's, is left out, and so is their scattering of phonons. In our test, InAs, InSb and black phosphorus, whose calculated gaps are under 0.1 eV, came within 13% of their measured conductivities. Cu, TiC and θ-TaN came within 15% of the lattice's part in published calculations that have that scattering, but W was 4 times as high. Al was about 2 to 3.5 times as high as published even without it.", "The strongest bonds set the cubic forces' share, which says little of a loosely held atom.", "The carriers' medians are weighted by the heat that each mode carries, and that of the free path needn't be the product of the other two. These medians follow whichever modes still carry the heat, so more scattering can raise them.", "Branches are counted from the lowest at each wavevector.", "The phonons' mesh has 2,197 wavevectors, and a listed mode's share of the heat is that of all its equivalent wavevectors together. The modes nearest Γ also stand for the longer waves that the mesh misses, so their shares, and those of the lowest frequencies, depend on the mesh. The four-phonon rates are sampled at random, so the lifetime and share of a mode that is scattered mostly that way can be far off.", "Tunnelling between branches is in the conductivity, and is left out of the shares of the heat and of the medians. Tunnelling isn't calculated again for any figure in grains, with one isotope or without four-phonon scattering.", "The grains' walls are taken to scatter every phonon.", "The heat capacity and the diffusivity too are the vibrations' alone.", "The supercells' electrons are smeared by 0.2 eV, which weakens any anomaly that comes from the Fermi surface.", "Wavevectors q are in the reciprocal axes of the conventional cell."], "caution": "Some of these results are doubtful; see the notes after them.", "values": {"conductivity_W_per_m_K": 17, "isotopically_pure_conductivity_W_per_m_K": 17, "conductivity_in_100_nm_grains_W_per_m_K": 13, "lattice_thermal_diffusivity_mm2_per_s": 5.4, "isochoric_heat_capacity_MJ_per_m3_K": 3.12, "heat_carriers": {"median_free_path_nm": 20, "median_speed_km_per_s": 3.2, "median_lifetime_ps": 6.9, "percent_of_heat_capacity_that_carries_half_the_heat": 5.5}, "frequency_below_which_heat_is_carried_cm-1": {"50%": 155, "90%": 250}, "percent_of_heat_by_frequency_cm-1": {"0 to 100": 25, "100 to 200": 48, "200 to 300": 18, "300 to 400": 2, "400 to 500": 0, "500 to 600": 7}, "percent_of_heat_by_branch": {"1": 21, "2": 13, "3": 16, "4": 4, "5": 6, "6": 4, "7 to 18": 36}, "modes_that_carry_the_most_heat": [{"branch": 3, "at": "q = (1/13, 1/13, 0)", "equivalent_wavevectors": 12, "frequency_cm-1": 65, "speed_km_per_s": 7.3, "lifetime_ps": 22, "percent_of_heat": 3.4}, {"branch": 3, "at": "q = (1/13, 1/13, 1/13)", "equivalent_wavevectors": 8, "frequency_cm-1": 76, "speed_km_per_s": 7.0, "lifetime_ps": 24, "percent_of_heat": 2.0}, {"branch": 2, "at": "q = (1/13, 0, 0)", "equivalent_wavevectors": 6, "frequency_cm-1": 23, "speed_km_per_s": 3.8, "lifetime_ps": 61, "percent_of_heat": 1.5}, {"branch": 1, "at": "q = (1/13, 0, 0)", "equivalent_wavevectors": 6, "frequency_cm-1": 23, "speed_km_per_s": 3.8, "lifetime_ps": 61, "percent_of_heat": 1.5}, {"branch": 3, "at": "q = (2/13, 2/13, 1/13)", "equivalent_wavevectors": 24, "frequency_cm-1": 128, "speed_km_per_s": 5.7, "lifetime_ps": 10, "percent_of_heat": 1.4}, {"branch": 3, "at": "q = (1/13, 0, 0)", "equivalent_wavevectors": 6, "frequency_cm-1": 51, "speed_km_per_s": 8.1, "lifetime_ps": 12, "percent_of_heat": 1.4}, {"branch": 3, "at": "q = (2/13, 1/13, 1/13)", "equivalent_wavevectors": 24, "frequency_cm-1": 109, "speed_km_per_s": 6.5, "lifetime_ps": 7.5, "percent_of_heat": 1.4}, {"branch": 1, "at": "q = (2/13, 1/13, 0)", "equivalent_wavevectors": 24, "frequency_cm-1": 51, "speed_km_per_s": 3.6, "lifetime_ps": 21, "percent_of_heat": 1.3}], "heat_capacity_weighted_anharmonic_linewidth_percent_of_frequency": 0.98, "cubic_forces_at_classical_thermal_displacements_percent_of_harmonic": 20, "four_phonon_percent_of_heat_carrying_phonons_scattering": 25, "tunnelling_percent_of_conductivity": 2}, "structure": {"cell": {"a": 4.218}, "sites": [["Nb", "3c", 0, 0.5, 0.5], ["O", "3d", 0.5, 0, 0]], "relaxed_in": "r²SCAN", "starting_structure": "a measured one from the Crystallography Open Database"}, "ground_state": {"method": "r²SCAN", "program": "dft", "energy_above_hull_meV_per_atom": 0, "magnetic_order": "none"}, "notes_on_the_results": {"notes": ["Its phonons live so long that scattering by electrons, which is left out, may well dominate. So the conductivity may be several times too high, and fall too fast with temperature.", "The conductivity would be 57% higher without four-phonon scattering, and 3% lower in the relaxation-time approximation. The rise without four-phonon scattering is more than those collisions' share suggests, partly since it rests on modes with little other scattering, which are sampled coarsely.", "Our own correction for the longest sound waves, which phono3py's mesh samples poorly, gives 5% of the conductivity.", "A separate calculation of its harmonic spectrum, by frozen waves, found no imaginary mode at its own wavevectors."]}, "run_times": {"this_property": ["Drawing of randomly displaced supercells: 1 s on 4 vCPUs (Intel Xeon).", "r²SCAN single point, 66 runs: from 6 s (24 atoms, 48 k-points) to 43 s (30 atoms, 120 k-points) on 16 vCPUs, summing to 13 min.", "r²SCAN single point, 16 runs (18 atoms): from 22 s (4×4×4 k-mesh) to 63 s (72 k-points) on 4 vCPUs, summing to 8.9 min.", "phono3py and FourPhonon, phonon Boltzmann transport with three-phonon scattering and randomly sampled four-phonon processes, after a fit of force constants to given forces (6 atoms, 2,197 three-phonon q-points): 1.8 min on 16 vCPUs (AMD EPYC).", "Together these used 4.4 vCPU-hours."]}}